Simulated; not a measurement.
{"formula": "C12H12N4O7", "space_group": "P2_1", "property": "effective masses", "method": {"name": "r²SCAN+rVV10 without spin–orbit coupling or phonons, as the bare bands' conductivity masses, averaged over each edge's carriers at 300 K", "program": "The DFT code and BoltzTraP2 26.3.1", "known_error": "We have no test on crystals of molecules or on bands as narrow as its electrons', whose masses depend strongly on the functional, and whose real carriers often hop as small polarons."}, "notes": ["A carrier's mass is the harmonic mean over directions.", "The distance to the next band is the least at one k-point, among the states within 0.1 eV of the edge.", "A density-of-states mass gives the effective density of states at 300 K, and can lie under the conductivity mass where a band isn't parabolic.", "Values are capped at 50 mₑ. A heavier mass is only rough, and the interpolation's noise can make it far too light.", "Coordinates of k are in the reciprocal axes of the conventional cell.", "The remaining notes are on the crystal's structure and ground state.", "In a crystal of molecules, the gap in r²SCAN+rVV10 was typically 35 to 45% narrower than by G₀W₀ in our tests."], "caution": "The crystal's structure or ground state is in some doubt; see the notes after the results.", "structure": {"cell": {"a": 7.54, "b": 6.126, "c": 13.946, "beta": 92.6}, "sites": [["C", "2a", 0.0309, 0, 0.1874], ["C", "2a", 0.0329, 0.8957, 0.2801], ["C", "2a", 0.1109, 0.1993, 0.1722], ["C", "2a", 0.1321, 0.012, 0.3554], ["C", "2a", 0.1571, 0.9149, 0.4519], ["C", "2a", 0.1955, 0.3056, 0.249], ["C", "2a", 0.2073, 0.2125, 0.3401], ["C", "2a", 0.3652, 0.761, 0.8394], ["C", "2a", 0.3624, 0.6184, 0.6916], ["C", "2a", 0.3866, 0.8072, 0.9437], ["C", "2a", 0.3809, 0.4861, 0.6037], ["C", "2a", 0.4171, 0.5799, 0.7868], ["H", "2a", -0.0156, 0.1853, 0.5983], ["H", "2a", 0.1048, 0.2719, 0.1013], ["H", "2a", 0.2191, 0.0441, 0.7882], ["H", "2a", 0.2483, 0.9025, 0.6263], ["H", "2a", 0.2771, 0.296, 0.3989], ["H", "2a", 0.3284, 0.6766, 0.9852], ["H", "2a", 0.2516, 0.4294, 0.5757], ["H", "2a", 0.3225, 0.9599, 0.9619], ["H", "2a", 0.4402, 0.5813, 0.5472], ["H", "2a", 0.4868, 0.4374, 0.814], ["H", "2a", 0.5277, 0.8164, 0.9653], ["H", "2a", 0.4635, 0.3446, 0.62], ["O", "2a", 0.0149, 0.4648, 0.9755], ["O", "2a", 0.0403, 0.2138, 0.7033], ["O", "2a", 0.0801, 0.7256, 0.4656], ["O", "2a", 0.1661, 0.2546, 0.8856], ["O", "2a", 0.2456, 1.0046, 0.5168], ["O", "2a", 0.272, 0.593, 0.1529], ["O", "2a", 0.3634, 0.5965, 0.3025], ["N", "2a", 0.0544, 0.3987, 0.8961], ["N", "2a", 0.2847, 0.9001, 0.777], ["N", "2a", 0.2802, 0.8127, 0.6885], ["N", "2a", 0.2817, 0.5111, 0.2337]], "relaxed_in": "r²SCAN+rVV10", "starting_structure": "a measured one from the Crystallography Open Database"}, "values": {"electron_mass_mₑ": 22, "electron_masses_by_direction_mₑ": {"along b": 8.8, "along a": "over 50", "normal to the ab plane": "over 50"}, "electron_density_of_states_mass_mₑ": 16, "effective_density_of_conduction_states_at_300_K_per_cm3": 1.6e+21, "conduction_bottom_at": "zone-boundary point k = (0.5, 0, 0)", "distance_to_the_next_conduction_band_eV": 0.0, "hole_mass_mₑ": 2.2, "hole_masses_by_direction_mₑ": {"along b": 0.81, "at 4° from a": 12, "at 4° from the normal to the ab plane": 48}, "hole_density_of_states_mass_mₑ": 4.2, "effective_density_of_valence_states_at_300_K_per_cm3": 2.2e+20, "valence_top_at": "zone-boundary point k = (0.5, 0, −0.5)", "distance_to_the_next_valence_band_eV": 0.0}, "ground_state": {"method": "r²SCAN+rVV10", "program": "dft", "energy_above_hull_meV_per_atom": 376, "magnetic_order": "none"}, "notes_on_the_results": {"notes": ["The conduction band comes within 0.02 eV of its bottom at the zone-boundary point k = (0.5, 0, −0.5) too.", "Electrons, whose edge lies at the zone-boundary point k = (0.5, 0, 0): 8.84 mₑ along b, 52 along a and 150 normal to the ab plane, with a harmonic mean of 21.5. Their band comes within 0.02 eV of that edge at the zone-boundary point k = (0.5, 0, −0.5), where the gap counts as direct. Their density-of-states mass, with all bands and valleys, is 16.1 mₑ. At the edge's own wavevector, the next band lies 0.05 eV higher. Among the states within 0.1 eV of the edge, that vertical distance falls to zero.", "The remaining notes are on the crystal's structure and ground state.", "Its volume ends 8% smaller and its cell's a ends 7% shorter than in the measured structure from which it began. The calculation leaves out thermal and zero-point expansion."]}, "run_times": {"this_property": ["r²SCAN+rVV10 single point with band energies, 6 runs (70 atoms, 18 k-points): from 16 s (bands at 1 k-point) to 4.5 min (bands at 320 k-points) on 16 vCPUs (Intel Xeon), summing to 16 min.", "BoltzTraP2, band interpolation and Boltzmann transport (70 atoms, 6 bands, 440 irreducible k-points): 3 s on 4 vCPUs (AMD EPYC).", "Together these used 4.2 vCPU-hours."]}}